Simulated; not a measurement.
{"formula": "NaCd2AlO4", "space_group": "I-42m", "property": "effective masses", "method": {"name": "r²SCAN without spin–orbit coupling or phonons, as the bare bands' conductivity masses, averaged over each edge's carriers at 300 K", "program": "The DFT code and BoltzTraP2 26.3.1", "known_error": "In our tests against HSE06 with spin–orbit coupling, r²SCAN's mean masses were 8% off for the electrons of 12 semiconductors and 13% off for the holes of nine, which were mostly too light."}, "notes": ["A carrier's mass is the harmonic mean over directions.", "The distance to the next band is the least at one k-point, among the states within 0.1 eV of the edge.", "Coordinates of k are in the reciprocal axes of the conventional cell.", "The remaining notes are on the crystal's structure and ground state.", "The gap of an oxide of Zn, Cd, In or tetravalent Sn in r²SCAN is often half the real one."], "values": {"electron_mass_mₑ": 0.3, "electron_masses_by_direction_mₑ": {"in the ab plane": 0.31, "along c": 0.3}, "electron_density_of_states_mass_mₑ": 0.29, "effective_density_of_conduction_states_at_300_K_per_cm3": 4e+18, "conduction_bottom_at": "Γ", "distance_to_the_next_conduction_band_eV": 4.94, "hole_mass_mₑ": 1.8, "hole_masses_by_direction_mₑ": {"in the ab plane": 2.1, "along c": 1.5}, "hole_density_of_states_mass_mₑ": 2.9, "effective_density_of_valence_states_at_300_K_per_cm3": 1.3e+20, "valence_top_at": "zone-boundary point k = (0.5, 0.5, 0)", "distance_to_the_next_valence_band_eV": 0.2}, "structure": {"cell": {"a": 5.14, "c": 8.516}, "sites": [["Na", "2a", 0, 0, 0], ["Cd", "4d", 0, 0.5, 0.25], ["Al", "2b", 0, 0, 0.5], ["O", "8i", 0.2054, 0.2054, 0.3879]], "relaxed_in": "r²SCAN", "starting_structure": "a calculated one from the Alexandria database"}, "ground_state": {"method": "r²SCAN", "program": "dft", "energy_above_hull_meV_per_atom": 65, "magnetic_order": "none"}, "run_times": {"this_property": ["r²SCAN single point with band energies, 4 runs (8 atoms, 75 k-points): from 9 s (bands at 39 k-points) to 26 s (bands at 202 k-points) on 4 vCPUs (Intel Xeon), summing to 69 s.", "r²SCAN single point with band energies, 2 runs (8 atoms, 75 k-points, bands at 320 k-points): 5 to 24 s each on 16 vCPUs (Intel Xeon).", "BoltzTraP2, band interpolation and Boltzmann transport (8 atoms, 4 bands, 428 irreducible k-points): 20 s on 4 vCPUs (AMD EPYC).", "Together these used 14 vCPU-minutes."]}}